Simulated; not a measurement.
{"formula": "CaMgSi2O6", "space_group": "C2/c", "property": "Seebeck coefficient against doping and temperature", "of": {"carriers": "electrons"}, "method": {"name": "Boltzmann equation at a constant relaxation time, on r²SCAN's bands with spin–orbit coupling", "program": "The DFT code and BoltzTraP2 26.3.1", "known_error": "In our only tests with gaps over 1 eV in r²SCAN, on three oxides and TiCoSb, whose gaps reach 2.2 eV, it fell short of all 14 measured coefficients, typically by a third."}, "notes": ["BoltzTraP2 interpolated the bands from 151 k-points that symmetry leaves distinct, and misses further points near the edges by about 1 meV.", "Each mass is that of one parabolic band with as many electrons and the same conductivity or Seebeck coefficient.", "The values without an axis are for grains of all orientations side by side. In so low a symmetry the axes are the conductivity's principal ones, which are found anew at each doping and temperature.", "While one sign of carrier conducts, the coefficient depends on how the relaxation time changes with energy, and not on its length. The second set of values has scattering in proportion to the density of states, which in doped crystals missed measurements by more, nearly always falling short, and sometimes had the wrong sign.", "The highest power factor is sought among the dopings of 10¹⁷ to 10²¹ per cm³ that give the coefficient the carriers' own sign, and leave the Fermi level within 0.5 eV of the gap.", "Doping only moves the Fermi level in the static crystal's bands, which is crude at 10²¹ per cm³. Phonon drag and polarons are left out, and whether the crystal can be so doped or so heated isn't calculated.", "The remaining notes are on the crystal's structure and ground state.", "The gap in r²SCAN is typically 20 to 30% too narrow, by our tests."], "caution": "Some of these results are doubtful; see the notes after them.", "values": {"net_doping_per_cm3": [1e+18, 1e+19, 1e+20, 1e+21], "seebeck_coefficient_microvolt_per_K": {"300 K": [-400, -210, -67, null], "600 K": [-490, -295, -122, null], "900 K": [-544, -347, -163, null]}, "seebeck_coefficient_with_scattering_by_density_of_states_microvolt_per_K": {"300 K": [-351, -167, -43, null], "600 K": [-442, -248, -86, null], "900 K": [-494, -298, -121, null]}, "seebeck_coefficient_by_axis_microvolt_per_K": {"best conducting": {"300 K": [-400, -210, -67, null], "600 K": [-490, -295, -122, null], "900 K": [-544, -347, -163, null]}, "second": {"300 K": [-400, -210, -67, null], "600 K": [-490, -295, -122, null], "900 K": [-544, -347, -164, null]}, "third": {"300 K": [-400, -210, -67, null], "600 K": [-490, -295, -121, null], "900 K": [-544, -347, -163, null]}}, "conductivity_over_relaxation_time_1e18_per_ohm_m_s": {"300 K": [0.057, 0.57, 5.5, null], "600 K": [0.056, 0.56, 5.4, null], "900 K": [0.055, 0.55, 5.3, null]}, "conductivity_over_relaxation_time_by_axis_1e18_per_ohm_m_s": {"best conducting": {"300 K": [0.06, 0.6, 5.8, null], "600 K": [0.059, 0.58, 5.7, null], "900 K": [0.057, 0.57, 5.6, null]}, "second": {"300 K": [0.058, 0.58, 5.6, null], "600 K": [0.057, 0.57, 5.5, null], "900 K": [0.055, 0.55, 5.4, null]}, "third": {"300 K": [0.054, 0.54, 5.2, null], "600 K": [0.053, 0.52, 5.1, null], "900 K": [0.051, 0.51, 5.0, null]}}, "fermi_level_above_the_conduction_band_bottom_eV": {"300 K": [-0.05, 0.02, 0.15, null], "600 K": [-0.17, -0.04, 0.14, null], "900 K": [-0.3, -0.11, 0.12, null]}, "conductivity_mass_in_electron_masses": {"300 K": [0.49, 0.49, 0.51, null], "600 K": [0.5, 0.5, 0.52, null], "900 K": [0.52, 0.52, 0.53, null]}, "seebeck_mass_in_electron_masses": {"300 K": [0.48, 0.48, 0.49, null], "600 K": [0.49, 0.49, 0.49, null], "900 K": [0.49, 0.49, 0.5, null]}, "highest_power_factor_over_relaxation_time_1e10_W_per_m_K2_s": {"300 K": 2.9, "600 K": 8.0, "900 K": 15}, "doping_at_that_power_factor_per_cm3": {"300 K": 3e+19, "600 K": 9e+19, "900 K": 2e+20}, "seebeck_coefficient_at_that_power_factor_microvolt_per_K": {"300 K": -130, "600 K": -131, "900 K": -135}, "gap_of_these_bands_eV": 5.37}, "structure": {"cell": {"a": 10.012, "b": 9.699, "c": 5.505, "beta": 110.84}, "sites": [["Ca", "4e", 0, 0.107, 0.25], ["Mg", "4e", 0, 0.7601, 0.25], ["Si", "8f", 0.1996, 0.417, 0.1987], ["O", "8f", 0.1143, 0.2751, 0.1114], ["O", "8f", 0.1272, 0.096, 0.6861], ["O", "8f", 0.1547, 0.4882, 0.4315]], "relaxed_in": "r²SCAN", "starting_structure": "a calculated one from the Materials Project"}, "ground_state": {"method": "r²SCAN", "program": "dft", "energy_above_hull_meV_per_atom": 80, "magnetic_order": "none"}, "notes_on_the_results": {"notes": ["The bands have a gap of 5.37 eV, against a gap of 5.37 eV without spin–orbit coupling.", "Within 0.3 eV of their bottom, the conduction bands have minima at Γ (one valley).", "A null Seebeck coefficient at one doping is where the Fermi level would lie over 0.5 eV beyond the gap, which wasn't calculated.", "The remaining notes are on the crystal's structure and ground state.", "The crystal lies 80 meV per atom above another structure of this formula, a measured one (COD 1000007) in space group C2/c too but with its atoms arranged differently."]}, "run_times": {"this_property": ["r²SCAN+SOC single point with band energies, 3 runs (20 atoms, 36 k-points): from 24 s (bands at 40 k-points) to 33 s (bands at 88 k-points) on 16 vCPUs (AMD EPYC), summing to 82 s.", "BoltzTraP2, band interpolation and Boltzmann transport (20 atoms, 13 bands, 151 irreducible k-points): 7 s on 4 vCPUs (AMD EPYC).", "BoltzTraP2, band interpolation and search for valleys (20 atoms, 13 bands, 151 irreducible k-points): 3 s on 4 vCPUs (AMD EPYC).", "Together these used 23 vCPU-minutes."]}}